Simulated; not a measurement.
{"formula": "Sc2Si", "space_group": "P-62m", "property": "relaxed structure and formation energy", "method": {"name": "r²SCAN", "program": "dft", "known_error": "On alloys and other crystals with few anions or none in our tests, it missed measured formation enthalpies by 0.05 eV per atom and volumes by 1.5% on average. Its competing phases and elements may have used one too. Put on one zero, their energies agreed within 0.13 meV per atom in nine of ten, but about one magnetic run in fifty ended in another state."}, "notes": ["A learned potential took the relaxation's first steps, and DFT finished it. No distortion of lower symmetry was looked for, except any that an order of spins or orbitals brings, so the crystal may be unstable against one.", "The hull is built from a list of measured and predicted phases of these elements, in the same method. Most of those were relaxed by a learned potential and then loosely by DFT, which in a few left the potential's cell as it was.", "In our tests the cohesive energies of 22 transition metals missed by 0.4 eV per atom on average, and a compound carries its elements' errors in proportion.", "The states at the Fermi level are averaged over about 0.1 eV.", "A label such as Sc1 counts that element's sites, in the structure's order.", "The formation energy is relative to hcp Sc (ferromagnetic in r²SCAN, unlike the real metal; the moments lower it by about 40 meV per atom) and diamond Si.", "Our list of phases has no other structure of this formula, so none was compared.", "r²SCAN can give a metal moments that are too large, or that the real one lacks, and can choose the wrong order."], "structure": {"cell": {"a": 7.306, "c": 3.959}, "sites": [["Sc", "3f", 0.4098, 0, 0], ["Sc", "3g", 0.7452, 0, 0.5], ["Si", "1a", 0, 0, 0], ["Si", "2d", "1/3", "2/3", 0.5]], "relaxed_in": "r²SCAN", "before_relaxation": {"source": "a calculated one from the Open Quantum Materials Database", "space_group": "P-62m", "cell": {"a": 7.355, "c": 3.869}, "sites": [["Sc", "3f", 0.4013, 0, 0], ["Sc", "3g", 0.736, 0, 0.5], ["Si", "1a", 0, 0, 0], ["Si", "2d", "1/3", "2/3", 0.5]]}}, "values": {"formation_energy_eV_per_atom": -0.685, "energy_above_hull_meV_per_atom": 34, "cohesive_energy_eV_per_atom": 4.93, "band_gap_eV": 0.0, "states_at_fermi_level_per_eV_per_atom": 0.5, "unenhanced_sommerfeld_coefficient_mJ_per_K2_per_mol_of_atoms": 1.17, "density_g_per_cm3": 3.21, "volume_Å3_per_atom": 20.34, "magnetic_order": "ferromagnetic", "kind_of_order_is_decided_in_this_method": true, "net_moment_μB_per_formula_unit": 1.93, "dimensions_of_bonding": 3, "is_polar": false, "nearest_neighbours_Å": {"Sc–Si": 2.72}, "neighbours": {"Sc1": "5 Si (4 at 2.97 and 1 at 2.99 Å) and 6 Sc (2 at 3.15 and 4 at 3.28 Å)", "Sc2": "4 Si (2 at 2.72 and 2 at 2.77 Å) and 8 Sc (2 at 3.15, 2 at 3.22 and 4 at 3.28 Å)", "Si1": "9 Sc (6 at 2.72 and 3 at 2.99 Å) [tricapped trigonal prism]", "Si2": "9 Sc (3 at 2.77 and 6 at 2.97 Å)"}, "shortest_distances_of_other_pairs_Å": {"Si–Si": 3.96}, "lowest_mixture_of_other_formulas": [{"formula": "Sc5Si3", "space_group": "P6_3/mcm", "share_of_atoms": 0.889, "formation_energy_eV_per_atom": -0.81, "structure_is_from": "the Materials Project"}, {"formula": "Sc", "share_of_atoms": 0.111}], "energy_above_that_mixture_meV_per_atom": 34}, "run_times": {"relaxation_and_ground_state": ["The learned potential PET-MAD, first guess at the structure, which DFT may not use (9 atoms): 13 s on 4 vCPUs (Intel Xeon).", "r²SCAN single point, 5 runs (9 atoms): from 15 s (360 k-points, light settings) to 53 s (624 k-points, spin-polarised) on 4 vCPUs (AMD EPYC), summing to 2.6 min.", "r²SCAN single point, 6 runs (spin-polarised): from 19 s (18 atoms, 180 k-points, light settings) to 51 s (18 atoms, 312 k-points) on 16 vCPUs (AMD EPYC), summing to 3.2 min.", "r²SCAN relaxation, 2 runs (spin-polarised): 22 s (9 atoms, 250 k-points, 5 steps) and 37 s (18 atoms, 112 k-points, 6 steps) on 16 vCPUs (AMD EPYC).", "r²SCAN single point (9 atoms, 360 k-points, spin-polarised, light settings): 80 s on 4 vCPUs (AMD EPYC).", "r²SCAN single point, 2 runs (spin-polarised, light settings): 90 s (9 atoms, 360 k-points) and 3.4 min (18 atoms, 180 k-points) on 16 vCPUs (AMD EPYC).", "r²SCAN single point with band energies (9 atoms, 624 k-points, bands at 128 k-points, spin-polarised): 25 s on 16 vCPUs (AMD EPYC).", "Together these used 2.8 vCPU-hours."]}}